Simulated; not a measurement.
{"formula": "ZnSnF6", "space_group": "R-3", "property": "point defect", "of": {"defect": "Al on Zn's site"}, "method": {"name": "HSE06 supercell at one k-point, with the atoms held where r²SCAN left them after a search in PBEsol, and corrected for its size", "program": "VASP 6.6.1, with our DFT code for the band gap and the permittivities, and pydefect 0.10.1 for the correction", "known_error": "Twenty donors' levels were 0.13 eV from measured ones on average, but the eight deeper than 0.1 eV were 0.3 off and the worst 1.2."}, "notes": ["Charges from +1 to −1 were calculated, in a supercell of 64 atoms whose images lie 10.3 Å apart. There, at one mean-value k-point, away from Γ, VASP relaxed ten defect structures with PBEsol, and then, with r²SCAN, the best at each charge that the defect held. A relaxation stops, often at its first step in the second functional, once it is predicted to gain under 4 meV more in the first or 8 meV in the second, and that gain is counted. One that runs out of steps may have up to 50 meV left. The size correction (after Kumagai and Oba) uses a static permittivity of 5.7 to 6.4 by axis.", "VASP then ran HSE06 on three of the defect's structures and on the perfect cell, with the atoms held. Those are the states that were stable in r²SCAN or might become so, and the hybrid hasn't tested any other charge. The valence-band top is the perfect cell's highest level, moved by r²SCAN's step from its k-point to the true top, and the gap of 6.4 eV is HSE06's by our DFT code. These values leave out spin–orbit coupling, which hardly changes the ground state's gap.", "Only the nearest neighbours are listed, so longer bonds may be left out.", "The remaining notes are on the crystal's structure and ground state.", "The gap of a halide in r²SCAN is typically 25 to 35% too narrow, by our tests."], "caution": "Some of these results are doubtful; see the notes after them.", "structure": {"cell": {"a": 5.137, "c": 13.936}, "sites": [["Zn", "3a", 0, 0, 0], ["Sn", "3b", 0, 0, 0.5], ["F", "18f", 0.0037, 0.373, 0.2488]], "relaxed_in": "r²SCAN", "starting_structure": "a calculated one from the Materials Project"}, "values": {"host_band_gap_eV": 6.36, "stable_charges": null, "transition_levels": [{"charges": "+1/-1", "above_valence_band_eV": null, "below_conduction_band_eV": null}]}, "ground_state": {"method": "r²SCAN", "program": "our DFT code", "energy_above_hull_meV_per_atom": 0, "magnetic_order": "none"}, "notes_on_the_results": {"notes": ["As the Fermi level rises through the gap, the defect's charge seems to go from +1 to −1. (+1/−1) isn't settled: at a charge of 0, the study in r²SCAN, with self-interaction taken out, traps its electron, and the hybrid binds it less than that study does, and by under 0.6 eV if at all, on a structure from that study. Whatever that state's energy, the charges +1 and −1 cross 6.02 eV above the valence-band top and 0.34 eV below the conduction-band bottom, so the donor level is at least that deep. The charge of −1 may not be stable at all, since the state at a charge of 0 may lie lower.", "Counting from the valence-band top, the study from r²SCAN's energies, in the same gap, has (+1/0) at 5.13 eV. That study's energy at a charge of 0 isn't plain r²SCAN's, whose self-interaction tends to spread a carrier. The trapped electron's energy is taken from its orbital, as calculated in the same structure without that carrier. Not all of that study's levels are settled.", "At a charge of +1, it has 6 F at 1.83 Å, where Zn had 6 F at 2.02 Å. At a charge of −1, it has 6 F at 1.70 to 1.86 Å, where Zn had 6 F at 2.02 Å.", "With self-interaction taken out, the study in r²SCAN traps an electron 1.23 eV from the conduction-band bottom, at a charge of 0. Methods can differ by half an eV or more on such a carrier, even on one structure.", "At a charge of −1 the extra electrons spread widely from each of the search's usual starting structures that settled in PBEsol, whose conduction band lies too low. So three distorted starting structures were relaxed again at a k-point where that band lies 0.62 eV higher. The lowest structure that kept those electrons localised was relaxed in r²SCAN at the usual k-point, and kept them there too.", "These further numbers aren't settled. A state at a charge of 0 isn't counted, since a carrier is bound less than in r²SCAN with its self-interaction taken out. If it is counted, then by HSE06's own states, at +1, 0 and −1, the metastable (+1/0) lies 0.15 eV below the conduction-band bottom.", "No starting structure put a second electron into the first one's distortion, so a state with two may lie lower than any here, which would deepen its level or add one.", "HSE06 often makes so wide a gap too narrow, by a few tenths of an eV or, in the widest, by over 2 eV, so levels may lie further from one edge or both than is given, and one just inside the true gap may be missed."]}, "run_times": {"this_property": ["Our DFT code, r²SCAN single point (8 atoms, 98 k-points): 6 s on 4 vCPUs (AMD EPYC).", "Our DFT code, HSE06 single point (8 atoms, 4×4×4 k-mesh): 11 s on 16 vCPUs (AMD EPYC).", "Our DFT code, r²SCAN single point with band energies (8 atoms, 6×6×6 k-mesh, bands at 4 k-points): 7 s on 4 vCPUs (AMD EPYC).", "Our DFT code, r²SCAN DFPT Γ-point phonons, permittivity and Born charges with their ground state (8 atoms, 98 k-points, further k-points of its own for the field's response): 11 s on 16 vCPUs (AMD EPYC).", "pydefect, finite-size charge corrections, 15 runs: 2 to 3 s each on 4 vCPUs, summing to 33 s.", "Its runs, timed or not, include those on the perfect crystal, and the semilocal search for the defect's structures."]}}